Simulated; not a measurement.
{"formula": "Au2Zn8Sn", "space_group": "C2/m", "property": "Mössbauer parameters", "of": {"nucleus": "119Sn"}, "method": {"name": "r²SCAN", "program": "dft", "known_error": "In our tests its isomer shifts missed 27 measured ones by 0.12 mm/s on average, and its splittings were typically a quarter off, and too large for tin(II)."}, "notes": ["The parameters are for atoms at rest. Velocities are for the γ ray of 23.87 keV. The splitting has the sign of eQVzz, for the excited level's tabulated quadrupole moment Q of −132 mb (Stone, IAEA, INDC(NDS)-0833, 2021).", "The isomer shift is against CaSnO₃ or SnO₂, from the density at the nucleus by a straight line that is fitted to the measured shifts of 27 sites. How well it ranks similar crystals hasn't been tested.", "Spin–orbit coupling is left out, which can move the gradients at and beside Au and Sn. In our tests it moved some heavy elements' by next to nothing, and Bi's in Bi₂Se₃ by over half.", "The remaining notes are on the crystal's structure and ground state.", "r²SCAN puts grey tin, the reference for Sn, about 0.1 eV per atom too far below white tin, the metal (against the real difference in Mehl et al., arXiv:2010.07168). So a metal's formation energy can be about 0.1 eV too high for each Sn atom, as our fit to measured intermetallics also finds, with a wide scatter. That changes its energy above the hull only where elemental Sn is a competing phase."], "values": {"sites": {"Sn": {"isomer_shift_mm_per_s": 2.91, "quadrupole_splitting_mm_per_s": -1.12, "Vzz_1e21_V_per_m2": 13.5, "asymmetry": 0.08, "Vzz_axis": "at 81° to its shortest bond (to Au)"}}}, "structure": {"cell": {"a": 11.431, "b": 5.422, "c": 6.086, "beta": 96.2}, "sites": [["Au", "4i", 0.2405, 0, 0.2182], ["Zn", "4i", 0.2829, 0, 0.81], ["Zn", "4i", 0.4749, 0, 0.1959], ["Zn", "8j", 0.1134, 0.2368, 0.4978], ["Sn", "2a", 0, 0, 0]], "relaxed_in": "r²SCAN", "starting_structure": "a calculated one from the Alexandria database"}, "ground_state": {"method": "r²SCAN", "program": "dft", "energy_above_hull_meV_per_atom": 136, "magnetic_order": "none"}, "notes_on_the_results": {"notes": ["By Löwdin's projections, Sn's valence shell holds 1.89 s and 3.17 p electrons, of which the p orbital along the axis of Vzz holds 0.99 electrons, and the two across it 1.09 each on average. These counts move charge from anions to cations, so they compare only between sites with like neighbours, and to about 0.03 electron. In our tests an imbalance of under 0.2 electron followed the gradient poorly. In a few test crystals an s electron was worth about +3.6 mm/s of shift, and a p electron −0.4."]}, "run_times": {"this_property": ["r²SCAN single point with electric field gradients, 2 runs (11 atoms): 19 s (1,152 k-points) and 21 s (480 k-points) on 16 vCPUs.", "r²SCAN single point (11 atoms, 480 k-points): 34 s on 16 vCPUs (Intel Xeon).", "Together these used 20 vCPU-minutes."]}}